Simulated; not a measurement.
{"formula": "CdSe", "space_group": "F-43m", "property": "piezoelectric response", "method": {"name": "r²SCAN+rVV10, from the Berry phases and stresses of strained cells, the Born charges and the vibrations at Γ, at 0 K, with the response to a field in r²SCAN", "program": "dft", "known_error": "In our tests of r²SCAN on three crystals like wurtzite, d₃₃ was 2 to 20% from the measured one, and a soft crystal's coefficients, or those whose electrons' and atoms' parts largely cancel, can be much further off."}, "notes": ["The coefficients are the independent ones of one domain, in Voigt's notation, with x along a and y in the plane of a and b. e is for a held strain, and d for a free crystal."], "caution": "Some of these results are doubtful; see the notes after them.", "values": {"largest_longitudinal_e_C_per_m2": 0.25, "largest_longitudinal_d_pC_per_N": 5.7, "largest_shear_d_pC_per_N": 9.9, "size_of_hydrostatic_d_pC_per_N": 0.0, "largest_longitudinal_g_mV_m_per_N": 64.1, "largest_thickness_coupling_k2_percent": 0.8, "largest_shear_thickness_coupling_k2_percent": 2.4, "largest_clamped_film_e31f_C_per_m2": 0.24, "largest_harvesting_figure_GPa": 0.7, "e_C_per_m2": {"e14": 0.21}, "d_pC_per_N": {"d14": 9.9}, "elastic_constants_GPa": {"C11": 64.7, "C12": 49.0, "C44": 21.6}}, "structure": {"cell": {"a": 6.102}, "sites": [["Cd", "4a", 0, 0, 0], ["Se", "4c", 0.25, 0.25, 0.25]], "relaxed_in": "r²SCAN+rVV10", "starting_structure": "a calculated one from the Materials Project"}, "ground_state": {"method": "r²SCAN+rVV10", "program": "dft", "energy_above_hull_meV_per_atom": 0, "magnetic_order": "none"}, "notes_on_the_results": {"notes": ["The longitudinal e is largest in size along [111], at +0.25 C/m². Of that, −0.74 comes from the electrons with the atoms held, and +0.99 from the atoms' shifts, which follow the vibration at 168 cm⁻¹ (59% Se and 41% Cd, by kinetic energy).", "A plate's most nearly longitudinal thickness vibration has a coupling k² of up to 0.8%, with the plate's normal along [111]. Along it, the static permittivity with the cell held is 9.9, and the stiffness against stretching is 83 GPa. A shear thickness vibration's k² is up to 2.4%, with the normal along [110].", "In a film that its substrate holds in the plane, the transverse coefficient e₃₁,f, which is the charge on its faces for a stretch in the plane, is up to 0.24 C/m² in size, with the film's normal along [111]. The harvesting figure e₃₁,f²/ε is up to 0.7 GPa, with the normal along [111], where the film's relative permittivity is 10.0.", "In size, the largest longitudinal d is 5.7 pC/N, along [111]. The largest voltage coefficient g of a plate with electrodes on its faces, which is d over the free crystal's permittivity, both along its normal, is 64.1 mV m/N, along [111]. The largest shear coefficient of any cut is 9.9 pC/N in size, with the field along [001], and the shear in the plane normal to the field. The crystal isn't polar, so an equal pressure on all sides gives no polarisation.", "The electrons' and the atoms' parts largely cancel, so e and the figures that follow from it are rough.", "The remaining notes are on the crystal's structure and ground state.", "At its size, the gap in r²SCAN+rVV10 is typically 20 to 40% too narrow, by our tests, and can be under half the real one."]}, "run_times": {"this_property": ["r²SCAN+rVV10 finite-difference Γ-point phonons with their ground state (2 atoms, 7×7×7 k-mesh): 15 s on 4 vCPUs (Intel Xeon 6975P-C).", "r²SCAN DFPT permittivity and Born charges with their ground state (2 atoms, 7×7×7 k-mesh, 10×10×10 k-mesh for the field's response in a reduced basis): 47 s on 4 vCPUs (AMD EPYC).", "r²SCAN+rVV10 single point with Berry-phase polarisation, 3 runs (2 atoms, 8×8×8 k-mesh): 5 to 14 s each on 4 vCPUs (Intel Xeon), summing to 30 s.", "Together these used 6.1 vCPU-minutes."]}}